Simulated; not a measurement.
{"pair": "B–Hf", "atomic_numbers": [5, 72], "series": ["Short-range repulsion between B and another atom", "Short-range repulsion between Hf and another atom"], "about": "The energy of two neutral atoms as they're pushed together, over that of the separate atoms in the same method. It sets how an ion scatters and slows in plasma etching, sputtering and implantation. Each value is that of the lowest electronic state found with the nuclei at rest. A real collision can be too fast to stay in that state, and can eject electrons, and in a solid the neighbours change the last few eV.", "method": "All-electron calculations in PySCF, spin-unrestricted, with scalar relativity (spin-free X2C), Gaussian nuclei, density fitting and no spin–orbit coupling. The basis is Dyall's uncontracted all-electron triple-zeta one, to which we added even-tempered diffuse functions, and d and f functions in its gaps. It has no counterpoise correction. Of the functionals, r²SCAN is the main one, and only ωB97M-V has a term for dispersion.", "search": "At each distance r²SCAN searched the spins and the numbers of filled σ, π, δ and φ orbitals, in the like double-zeta basis, with real orbitals and the symmetry C2v. It moved one electron at a time, tried the neighbouring distances' configurations and orbitals, and tried opposite spins on the two atoms. The other methods ranked up to twelve of its configurations within 2 eV of its lowest, in that basis. Its own lowest few and each of theirs were then run in the triple-zeta basis, where each method gives its lowest. They all start from r²SCAN's orbitals, so they can miss a state that it puts higher or lacks, as where Hartree–Fock would part the two spins further, or slide into another of the same symmetry. No solution's stability was tested, so one may be a saddle point, and too high. For each free atom, up to eight within 2 eV were run in every method. A d-block atom was also run from every high-spin filling of its s and d orbitals, and of their hybrids. Under about 100 eV, Hartree–Fock then made a like search of its own for the pair, and gives the lower of its two results. MP2 and CCSD(T) weren't run on that search's states.", "correlated_methods": "CCSD(T) is unrestricted MP2 in the triple-zeta basis, plus the difference between CCSD(T) and MP2 in the double-zeta one, without its highest empty orbitals. For the pair it's the lowest over the configurations that are lowest in r²SCAN, ωB97M-V or MP2. A run with an amplitude over 0.6 has broken down, and isn't counted, for the pair or for an atom. CCSD(T) also needs the same Hartree–Fock determinant in both bases. So under 100 eV it isn't given where a jump in the difference between their MP2 correlation energies suggests otherwise, as at about 0.2% of points. MP2 and CCSD(T) correlate the outer 29 of the 77 electrons, and are given only at distances where a gap still lies between those and the rest. In MP2 tests of four heavy pairs that freeze shallow shells, that raised the repulsion by up to 4% at 20 to 110 eV, and by up to 16% at a few eV.", "formulas": "ZBL, Kr–C and Molière aren't calculations of this pair. They're the general screened Coulomb formulas that simulators of sputtering and implantation use, with the last two on Firsov's screening length, as in SDTrimSP's manual (Mutzke et al., report IPP 2019-02).", "numerical_checks": "A sample of 89 pairs was searched again, about twice as widely. Atoms with open d shells are the hardest to search, and there is one such atom in 39 of those pairs, and two in 14. Of the sample's 1845 distances, the second search was over 0.05 eV lower at 5 (at worst by 0.08 eV, for Mg–La at 2.2 Å, or 4% of its energy of 2.11 eV), and the first at 4 (at worst by 0.12 eV, for Br–Zr at 2 Å, or 7.1% of its energy of -1.67 eV). At 24 test geometries of 12 pairs, a much finer grid, exact integrals on the same density, and dropping fewer nearly dependent functions each moved r²SCAN's repulsion by at most 0.004 eV, and at most 0.7%.", "lab_check": "This sort of pair hasn't been checked against measurements, which we have only for pairs of noble gases. Pairs of noble gases missed our check against 26 curves of 14 pairs, which were fitted to the scattering of fast beams between 1954 and 1974, and mostly come from one review (Leonas, Sov. Phys. Usp. 15, 266 (1973)). At the middles of those curves, from 0.4 to 78 eV, r²SCAN's closest approach is off by a mean 5.4% (the mark was 5%, the signed mean is +3.7% and the worst 13%), CCSD(T)'s by 5.4% and the ZBL formula's by 9.7%. In its changes between pairs, of a mean 0.61 Å, r²SCAN is off by 21% (the mark was a third), with the right sign in 219 of the 222 over 0.1 Å.", "doubts": ["All the methods lack spin–orbit coupling, which is strong in Hf. In rough tests of six pairs with W, Pt, Pb or Bi (smeared r²SCAN without spin, in the double-zeta basis), it raised the repulsion by 8 to 48% at 2 to 5 eV, and moved it by up to 5% near 35 eV, and by at most 0.6% over 200 eV. So the last few eV are probably too low, and the free atom's spin needn't be the real one's.", "Some of these results are doubtful; see the notes after them."], "free_atoms_in_r²SCAN": {"B": {"spin": 1, "highest_filled_level_eV": -4.58}, "Hf": {"spin": 2, "highest_filled_level_eV": -3.78}}, "energies_eV": [{"distance_Å": 0.15, "r²SCAN": 10615.3, "LDA": 10609.4, "PBE0": 10613.0, "ωB97M-V": 10614.8, "Hartree–Fock": 10611.6, "MP2": 10614.6, "CCSD(T)": 10614.4, "ZBL": 11609.0, "Kr–C": 10942.6, "Molière": 10517.9}, {"distance_Å": 0.2, "r²SCAN": 5845.0, "LDA": 5841.2, "PBE0": 5843.7, "ωB97M-V": 5845.0, "Hartree–Fock": 5840.6, "MP2": 5843.0, "CCSD(T)": 5842.9, "ZBL": 6620.8, "Kr–C": 6216.6, "Molière": 6048.0}, {"distance_Å": 0.25, "r²SCAN": 3540.7, "LDA": 3537.2, "PBE0": 3540.0, "ωB97M-V": 3541.4, "Hartree–Fock": 3537.5, "MP2": 3539.4, "CCSD(T)": 3539.4, "ZBL": 4103.8, "Kr–C": 3855.6, "Molière": 3839.2}, {"distance_Å": 0.3, "r²SCAN": 2303.0, "LDA": 2299.2, "PBE0": 2302.9, "ωB97M-V": 2304.3, "Hartree–Fock": 2302.2, "ZBL": 2690.8, "Kr–C": 2530.8, "Molière": 2603.2}, {"distance_Å": 0.35, "r²SCAN": 1561.6, "LDA": 1557.7, "PBE0": 1561.8, "ωB97M-V": 1563.2, "Hartree–Fock": 1563.3, "MP2": 1561.9, "CCSD(T)": 1562.6, "ZBL": 1839.3, "Kr–C": 1729.4, "Molière": 1847.6}, {"distance_Å": 0.4, "r²SCAN": 1085.2, "LDA": 1081.5, "PBE0": 1085.6, "ωB97M-V": 1086.7, "Hartree–Fock": 1088.0, "MP2": 1085.0, "CCSD(T)": 1086.3, "ZBL": 1298.9, "Kr–C": 1218.6, "Molière": 1354.5}, {"distance_Å": 0.45, "r²SCAN": 771.0, "LDA": 767.6, "PBE0": 771.6, "ωB97M-V": 772.4, "Hartree–Fock": 774.4, "MP2": 770.3, "CCSD(T)": 772.0, "ZBL": 941.7, "Kr–C": 879.9, "Molière": 1016.5}, {"distance_Å": 0.5, "r²SCAN": 560.4, "LDA": 557.2, "PBE0": 561.1, "ωB97M-V": 561.8, "Hartree–Fock": 564.2, "MP2": 559.6, "CCSD(T)": 561.5, "ZBL": 697.7, "Kr–C": 648.4, "Molière": 776.3}, {"distance_Å": 0.6, "r²SCAN": 314.1, "LDA": 311.2, "PBE0": 314.8, "ωB97M-V": 315.5, "Hartree–Fock": 318.4, "MP2": 313.6, "CCSD(T)": 315.4, "ZBL": 403.0, "Kr–C": 369.8, "Molière": 469.7}, {"distance_Å": 0.7, "r²SCAN": 184.0, "LDA": 181.3, "PBE0": 184.6, "ωB97M-V": 185.2, "Hartree–Fock": 188.2, "MP2": 183.8, "CCSD(T)": 185.5, "ZBL": 245.2, "Kr–C": 222.0, "Molière": 293.8}, {"distance_Å": 0.8, "r²SCAN": 108.9, "LDA": 106.5, "PBE0": 109.4, "ωB97M-V": 109.8, "Hartree–Fock": 112.4, "MP2": 108.7, "CCSD(T)": 110.1, "ZBL": 155.0, "Kr–C": 138.6, "Molière": 188.1}, {"distance_Å": 0.9, "r²SCAN": 64.47, "LDA": 62.28, "PBE0": 64.68, "ωB97M-V": 64.95, "Hartree–Fock": 67.4, "MP2": 64.24, "CCSD(T)": 65.34, "ZBL": 101.0, "Kr–C": 89.1, "Molière": 122.4}, {"distance_Å": 1.0, "r²SCAN": 38.25, "LDA": 36.31, "PBE0": 38.4, "ωB97M-V": 38.61, "Hartree–Fock": 40.92, "MP2": 38.06, "CCSD(T)": 39.02, "ZBL": 67.38, "Kr–C": 58.6, "Molière": 80.65}, {"distance_Å": 1.1, "r²SCAN": 22.87, "LDA": 21.2, "PBE0": 23.03, "ωB97M-V": 23.2, "Hartree–Fock": 25.41, "MP2": 22.77, "CCSD(T)": 23.62, "ZBL": 45.87, "Kr–C": 39.22, "Molière": 53.7}, {"distance_Å": 1.2, "r²SCAN": 13.53, "LDA": 12.09, "PBE0": 13.76, "ωB97M-V": 13.96, "Hartree–Fock": 16.24, "MP2": 13.7, "CCSD(T)": 14.48, "ZBL": 31.78, "Kr–C": 26.61, "Molière": 36.05}, {"distance_Å": 1.3, "r²SCAN": 7.661, "LDA": 6.302, "PBE0": 7.862, "ωB97M-V": 8.123, "Hartree–Fock": 10.6, "MP2": 8.052, "CCSD(T)": 8.937, "ZBL": 22.37, "Kr–C": 18.25, "Molière": 24.38}, {"distance_Å": 1.4, "r²SCAN": 3.919, "LDA": 2.586, "PBE0": 4.068, "ωB97M-V": 4.403, "Hartree–Fock": 6.878, "MP2": 3.762, "CCSD(T)": 4.664, "ZBL": 15.98, "Kr–C": 12.62, "Molière": 16.58}, {"distance_Å": 1.5, "r²SCAN": 1.463, "LDA": 0.16, "PBE0": 1.57, "ωB97M-V": 2.017, "Hartree–Fock": 4.257, "MP2": 1.308, "CCSD(T)": 2.061, "ZBL": 11.56, "Kr–C": 8.793, "Molière": 11.33}, {"distance_Å": 1.6, "r²SCAN": -0.243, "LDA": -1.409, "PBE0": -0.086, "ωB97M-V": 0.376, "Hartree–Fock": 2.271, "MP2": -0.208, "CCSD(T)": 0.341, "ZBL": 8.469, "Kr–C": 6.159, "Molière": 7.783}, {"distance_Å": 1.8, "r²SCAN": -2.117, "LDA": -3.007, "PBE0": -1.982, "ωB97M-V": -1.485, "Hartree–Fock": -0.202, "MP2": -1.935, "CCSD(T)": -1.474, "ZBL": 4.697, "Kr–C": 3.064, "Molière": 3.712}], "closest_approach": {"about": "The turning point of a head-on collision with that energy in the centre-of-mass frame, by interpolating each method's energies.", "values": [{"energy_eV": 1, "distance_Å": {"r²SCAN": 1.524, "LDA": 1.46, "PBE0": 1.53, "ωB97M-V": 1.557, "Hartree–Fock": 1.669, "MP2": 1.517, "CCSD(T)": 1.556, "ZBL": 2.393, "Kr–C": 2.129, "Molière": 2.162}, "formulas'_errors_in_%_of_r²SCAN's_distance": {"ZBL": 57.1, "Kr–C": 39.7, "Molière": 41.9}, "of_the_methods_but_Hartree–Fock": {"spread_in_%_of_r²SCAN's_distance": 6.4, "against_ZBL": "all stop the atoms closer together"}}, {"energy_eV": 3, "distance_Å": {"r²SCAN": 1.433, "LDA": 1.386, "PBE0": 1.438, "ωB97M-V": 1.454, "Hartree–Fock": 1.562, "MP2": 1.426, "CCSD(T)": 1.459, "ZBL": 1.962, "Kr–C": 1.806, "Molière": 1.858}, "formulas'_errors_in_%_of_r²SCAN's_distance": {"ZBL": 36.9, "Kr–C": 26.0, "Molière": 29.7}, "of_the_methods_but_Hartree–Fock": {"spread_in_%_of_r²SCAN's_distance": 5.0, "against_ZBL": "all stop the atoms closer together"}}, {"energy_eV": 10, "distance_Å": {"r²SCAN": 1.255, "LDA": 1.231, "PBE0": 1.258, "ωB97M-V": 1.263, "Hartree–Fock": 1.314, "MP2": 1.262, "CCSD(T)": 1.278, "ZBL": 1.546, "Kr–C": 1.464, "Molière": 1.533}, "formulas'_errors_in_%_of_r²SCAN's_distance": {"ZBL": 23.2, "Kr–C": 16.7, "Molière": 22.2}, "of_the_methods_but_Hartree–Fock": {"spread_in_%_of_r²SCAN's_distance": 3.8, "against_ZBL": "all stop the atoms closer together"}}, {"energy_eV": 30, "distance_Å": {"r²SCAN": 1.047, "LDA": 1.036, "PBE0": 1.048, "ωB97M-V": 1.049, "Hartree–Fock": 1.064, "MP2": 1.046, "CCSD(T)": 1.052, "ZBL": 1.216, "Kr–C": 1.169, "Molière": 1.247}, "formulas'_errors_in_%_of_r²SCAN's_distance": {"ZBL": 16.1, "Kr–C": 11.6, "Molière": 19.1}, "of_the_methods_but_Hartree–Fock": {"spread_in_%_of_r²SCAN's_distance": 1.6, "against_ZBL": "all stop the atoms closer together"}}, {"energy_eV": 100, "distance_Å": {"r²SCAN": 0.816, "LDA": 0.812, "PBE0": 0.817, "ωB97M-V": 0.818, "Hartree–Fock": 0.823, "MP2": 0.816, "CCSD(T)": 0.818, "ZBL": 0.902, "Kr–C": 0.873, "Molière": 0.948}, "formulas'_errors_in_%_of_r²SCAN's_distance": {"ZBL": 10.5, "Kr–C": 7.0, "Molière": 16.1}, "of_the_methods_but_Hartree–Fock": {"spread_in_%_of_r²SCAN's_distance": 0.8, "against_ZBL": "all stop the atoms closer together"}}, {"energy_eV": 300, "distance_Å": {"r²SCAN": 0.608, "LDA": 0.607, "PBE0": 0.609, "ωB97M-V": 0.609, "Hartree–Fock": 0.611, "MP2": 0.608, "CCSD(T)": 0.609, "ZBL": 0.658, "Kr–C": 0.64, "Molière": 0.695}, "formulas'_errors_in_%_of_r²SCAN's_distance": {"ZBL": 8.2, "Kr–C": 5.2, "Molière": 14.3}, "of_the_methods_but_Hartree–Fock": {"spread_in_%_of_r²SCAN's_distance": 0.4, "against_ZBL": "all stop the atoms closer together"}}, {"energy_eV": 1000, "distance_Å": {"r²SCAN": 0.4117, "LDA": 0.4112, "PBE0": 0.4117, "ωB97M-V": 0.4119, "Hartree–Fock": 0.4121, "MP2": 0.4116, "CCSD(T)": 0.4118, "ZBL": 0.4404, "Kr–C": 0.4299, "Molière": 0.453}, "formulas'_errors_in_%_of_r²SCAN's_distance": {"ZBL": 7.0, "Kr–C": 4.4, "Molière": 10.0}, "of_the_methods_but_Hartree–Fock": {"spread_in_%_of_r²SCAN's_distance": 0.2, "against_ZBL": "all stop the atoms closer together"}}, {"energy_eV": 3000, "distance_Å": {"r²SCAN": 0.2685, "LDA": 0.2684, "PBE0": 0.2685, "ωB97M-V": 0.2686, "Hartree–Fock": 0.2684, "MP2": 0.2683, "CCSD(T)": 0.2683, "ZBL": 0.2866, "Kr–C": 0.2791, "Molière": 0.2809}, "formulas'_errors_in_%_of_r²SCAN's_distance": {"ZBL": 6.7, "Kr–C": 4.0, "Molière": 4.6}, "of_the_methods_but_Hartree–Fock": {"spread_in_%_of_r²SCAN's_distance": 0.1, "against_ZBL": "all stop the atoms closer together"}}]}, "momentum_transfer_cross_section": {"about": "The classical scattering integral of 1 − cos θ over the impact area, at that energy in the centre-of-mass frame, by our own quadrature. A calculated curve counts only where it's positive, so the pair's attraction is left out. The nuclear stopping is the energy that the moving atom loses to one at rest, integrated over the impact area, and so is that area times half its loss in a head-on collision. It's for the elements' mean masses, and leaves out electronic stopping.", "values": [{"energy_eV": 100, "area_Å²": {"r²SCAN": 2.47, "LDA": 2.44, "PBE0": 2.48, "ωB97M-V": 2.48, "Hartree–Fock": 2.51, "MP2": 2.47, "CCSD(T)": 2.48, "ZBL": 3.09, "Kr–C": 2.89, "Molière": 3.37}, "formulas'_errors_in_%_of_r²SCAN's_area": {"ZBL": 24.9, "Kr–C": 16.9, "Molière": 36.3}, "nuclear_stopping": {"B on Hf": {"energy_in_the_laboratory_eV": 106, "eV_Å²": {"r²SCAN": 28.2, "ZBL": 35.3}}, "Hf on B": {"energy_in_the_laboratory_eV": 1751, "eV_Å²": {"r²SCAN": 466.0, "ZBL": 583.0}}}}, {"energy_eV": 300, "area_Å²": {"r²SCAN": 1.45, "LDA": 1.44, "PBE0": 1.45, "ωB97M-V": 1.45, "Hartree–Fock": 1.46, "MP2": 1.45, "CCSD(T)": 1.45, "ZBL": 1.71, "Kr–C": 1.61, "Molière": 1.91}, "formulas'_errors_in_%_of_r²SCAN's_area": {"ZBL": 17.8, "Kr–C": 11.0, "Molière": 31.8}, "nuclear_stopping": {"B on Hf": {"energy_in_the_laboratory_eV": 318, "eV_Å²": {"r²SCAN": 49.7, "ZBL": 58.5}}, "Hf on B": {"energy_in_the_laboratory_eV": 5253, "eV_Å²": {"r²SCAN": 820.0, "ZBL": 966.0}}}}, {"energy_eV": 1000, "area_Å²": {"r²SCAN": 0.697, "LDA": 0.695, "PBE0": 0.698, "ωB97M-V": 0.698, "Hartree–Fock": 0.699, "MP2": 0.697, "CCSD(T)": 0.698, "ZBL": 0.803, "Kr–C": 0.764, "Molière": 0.878}, "formulas'_errors_in_%_of_r²SCAN's_area": {"ZBL": 15.2, "Kr–C": 9.5, "Molière": 25.9}, "nuclear_stopping": {"B on Hf": {"energy_in_the_laboratory_eV": 1061, "eV_Å²": {"r²SCAN": 79.6, "ZBL": 91.7}}, "Hf on B": {"energy_in_the_laboratory_eV": 17512, "eV_Å²": {"r²SCAN": 1310.0, "ZBL": 1510.0}}}}, {"energy_eV": 3000, "area_Å²": {"r²SCAN": 0.318, "LDA": 0.318, "PBE0": 0.318, "ωB97M-V": 0.318, "Hartree–Fock": 0.318, "MP2": 0.318, "CCSD(T)": 0.318, "ZBL": 0.361, "Kr–C": 0.344, "Molière": 0.366}, "formulas'_errors_in_%_of_r²SCAN's_area": {"ZBL": 13.6, "Kr–C": 8.2, "Molière": 15.1}, "nuclear_stopping": {"B on Hf": {"energy_in_the_laboratory_eV": 3182, "eV_Å²": {"r²SCAN": 109.0, "ZBL": 124.0}}, "Hf on B": {"energy_in_the_laboratory_eV": 52535, "eV_Å²": {"r²SCAN": 1800.0, "ZBL": 2040.0}}}}]}, "electronic_states": {"about": "In r²SCAN. The screening is the energy as a share of the bare nuclei's repulsion. The spin is the excess of electrons with one spin over those with the other, or 2S. Where S² is well over S(S + 1), the determinant mixes several spin states, and its spin needn't be the true ground state's. Other methods' spins are given where their lowest configuration's differs. A dipole is positive if the second atom's end is. The next configuration's energy is over the lowest's, and is given only where one that was run lies within 1 eV. It has to differ in its numbers of σ, π, δ or φ electrons, or of doubly filled orbitals.", "values": [{"distance_Å": 0.15, "screening": 0.307, "electrons": "27 σ, 32 π, 14 δ, 4 φ", "spin": 3, "S²": 3.75, "highest_filled_level_eV": -5.37, "dipole_D": -0.08, "next_configuration_eV": 0.95, "starts_tried": 19}, {"distance_Å": 0.2, "screening": 0.226, "electrons": "27 σ, 32 π, 14 δ, 4 φ", "spin": 3, "S²": 3.75, "highest_filled_level_eV": -5.12, "dipole_D": -0.06, "next_configuration_eV": 0.92, "starts_tried": 18}, {"distance_Å": 0.25, "screening": 0.171, "electrons": "27 σ, 32 π, 14 δ, 4 φ", "spin": 3, "S²": 3.75, "highest_filled_level_eV": -4.73, "dipole_D": -0.01, "next_configuration_eV": 0.63, "starts_tried": 19}, {"distance_Å": 0.3, "screening": 0.133, "electrons": "28 σ, 32 π, 13 δ, 4 φ", "spin": 1, "S²": 0.75, "highest_filled_level_eV": -5.51, "dipole_D": 0.63, "spin_in_other_methods": {"Hartree–Fock": 3}, "next_configuration_eV": 0.06, "starts_tried": 16}, {"distance_Å": 0.35, "screening": 0.105, "electrons": "28 σ, 32 π, 13 δ, 4 φ", "spin": 1, "S²": 0.75, "highest_filled_level_eV": -5.58, "dipole_D": 0.77, "next_configuration_eV": 0.96, "starts_tried": 16}, {"distance_Å": 0.4, "screening": 0.0837, "electrons": "28 σ, 32 π, 13 δ, 4 φ", "spin": 1, "S²": 0.75, "highest_filled_level_eV": -4.79, "dipole_D": 0.81, "starts_tried": 14}, {"distance_Å": 0.45, "screening": 0.0669, "electrons": "28 σ, 32 π, 13 δ, 4 φ", "spin": 1, "S²": 0.75, "highest_filled_level_eV": -4.09, "dipole_D": 0.85, "starts_tried": 11}, {"distance_Å": 0.5, "screening": 0.054, "electrons": "28 σ, 32 π, 13 δ, 4 φ", "spin": 1, "S²": 0.76, "highest_filled_level_eV": -3.53, "dipole_D": 0.98, "starts_tried": 9}, {"distance_Å": 0.6, "screening": 0.0364, "electrons": "28 σ, 32 π, 13 δ, 4 φ", "spin": 1, "S²": 0.76, "highest_filled_level_eV": -2.8, "dipole_D": 1.56, "starts_tried": 8}, {"distance_Å": 0.7, "screening": 0.0248, "electrons": "28 σ, 32 π, 13 δ, 4 φ", "spin": 1, "S²": 0.76, "highest_filled_level_eV": -2.45, "dipole_D": 2.31, "next_configuration_eV": 0.65, "starts_tried": 8}, {"distance_Å": 0.8, "screening": 0.0168, "electrons": "28 σ, 32 π, 13 δ, 4 φ", "spin": 1, "S²": 0.76, "highest_filled_level_eV": -2.32, "dipole_D": 3.01, "next_configuration_eV": 0.22, "starts_tried": 8}, {"distance_Å": 0.9, "screening": 0.0112, "electrons": "29 σ, 32 π, 12 δ, 4 φ", "spin": 1, "S²": 0.76, "highest_filled_level_eV": -3.41, "dipole_D": -0.15, "next_configuration_eV": 0.09, "starts_tried": 8}, {"distance_Å": 1.0, "screening": 0.00738, "electrons": "29 σ, 32 π, 12 δ, 4 φ", "spin": 1, "S²": 0.76, "highest_filled_level_eV": -3.62, "dipole_D": 0.25, "next_configuration_eV": 0.32, "starts_tried": 9}, {"distance_Å": 1.1, "screening": 0.00485, "electrons": "29 σ, 32 π, 12 δ, 4 φ", "spin": 1, "S²": 0.76, "highest_filled_level_eV": -3.69, "dipole_D": 0.41, "next_configuration_eV": 0.54, "starts_tried": 8}, {"distance_Å": 1.2, "screening": 0.00313, "electrons": "29 σ, 32 π, 12 δ, 4 φ", "spin": 1, "S²": 0.75, "highest_filled_level_eV": -3.57, "dipole_D": 2.07, "next_configuration_eV": 0.92, "starts_tried": 11}, {"distance_Å": 1.3, "screening": 0.00192, "electrons": "29 σ, 32 π, 12 δ, 4 φ", "spin": 1, "S²": 0.75, "highest_filled_level_eV": -3.69, "dipole_D": 3.67, "starts_tried": 14}, {"distance_Å": 1.4, "screening": 0.00106, "electrons": "29 σ, 32 π, 12 δ, 4 φ", "spin": 1, "S²": 0.75, "highest_filled_level_eV": -3.7, "dipole_D": 4.59, "starts_tried": 14}, {"distance_Å": 1.5, "screening": 0.000423, "electrons": "29 σ, 32 π, 12 δ, 4 φ", "spin": 1, "S²": 0.77, "highest_filled_level_eV": -4.07, "dipole_D": 3.85, "next_configuration_eV": 0.65, "starts_tried": 16}, {"distance_Å": 1.6, "screening": -7.5e-05, "electrons": "29 σ, 32 π, 12 δ, 4 φ", "spin": 1, "S²": 0.79, "highest_filled_level_eV": -4.35, "dipole_D": 2.53, "spin_in_other_methods": {"Hartree–Fock": 3}, "next_configuration_eV": 0.28, "starts_tried": 19}, {"distance_Å": 1.8, "screening": -0.000735, "electrons": "30 σ, 31 π, 12 δ, 4 φ", "spin": 3, "S²": 3.77, "highest_filled_level_eV": -4.21, "dipole_D": 3.97, "spin_in_other_methods": {"Hartree–Fock": 5}, "next_configuration_eV": 0.15, "starts_tried": 22}]}, "convergence_with_the_basis": [{"distance_Å": 0.25, "r²SCAN_eV": {"double_zeta": 3555.0, "triple_zeta": 3540.7, "quadruple_zeta": 3536.9}, "triple_over_quadruple_in_%": 0.1}, {"distance_Å": 0.6, "r²SCAN_eV": {"double_zeta": 318.3, "triple_zeta": 314.1, "quadruple_zeta": 313.6}, "triple_over_quadruple_in_%": 0.1}, {"distance_Å": 1.1, "r²SCAN_eV": {"double_zeta": 23.48, "triple_zeta": 22.87, "quadruple_zeta": 22.74}, "triple_over_quadruple_in_%": 0.6}, {"distance_Å": 1.4, "r²SCAN_eV": {"double_zeta": 4.143, "triple_zeta": 3.919, "quadruple_zeta": 3.878}, "triple_over_quadruple_in_%": 1.0}], "against_VASP": {"about": "How close VASP's PAW files can come. These are other runs than those above: r²SCAN without spin and with Fermi smearing of 0.3 eV, for the pair and its atoms, so that both codes treat spin and occupations alike. The values are free energies. VASP had its PBE-made files, a cubic box of 11 Å and the stated cutoff. Its error is against PySCF with all electrons, and includes those of its frozen cores, its overlapping spheres, its cutoff and its box, and that of PySCF's basis. The box's reached 3.5% in tests with Cs, at 3 eV. VASP's error is given as a percentage only where the all-electron repulsion is over 3 eV. A null is a run that didn't converge or finish, as VASP's may not where its spheres overlap far.", "values": [{"distance_Å": 0.7, "all_electrons_eV": 183.6, "VASP_eV": {"B and Hf at 400 eV": 67.38, "B and Hf_pv at 400 eV": 139.0, "B_h_GW and Hf_sv_GW at 900 eV": 160.9}, "error_in_%": {"B and Hf at 400 eV": -63.3, "B and Hf_pv at 400 eV": -24.3, "B_h_GW and Hf_sv_GW at 900 eV": -12.4}}, {"distance_Å": 0.8, "all_electrons_eV": 108.4, "VASP_eV": {"B and Hf at 400 eV": 46.19, "B and Hf_pv at 400 eV": 88.87, "B_h_GW and Hf_sv_GW at 900 eV": 99.1}, "error_in_%": {"B and Hf at 400 eV": -57.4, "B and Hf_pv at 400 eV": -18.0, "B_h_GW and Hf_sv_GW at 900 eV": -8.6}}, {"distance_Å": 0.9, "all_electrons_eV": 63.9, "VASP_eV": {"B and Hf at 400 eV": 31.81, "B and Hf_pv at 400 eV": 56.36, "B_h_GW and Hf_sv_GW at 900 eV": 60.39}, "error_in_%": {"B and Hf at 400 eV": -50.2, "B and Hf_pv at 400 eV": -11.8, "B_h_GW and Hf_sv_GW at 900 eV": -5.5}}, {"distance_Å": 1.0, "all_electrons_eV": 37.77, "VASP_eV": {"B and Hf at 400 eV": 21.77, "B and Hf_pv at 400 eV": 35.33, "B_h_GW and Hf_sv_GW at 900 eV": 36.56}, "error_in_%": {"B and Hf at 400 eV": -42.4, "B and Hf_pv at 400 eV": -6.5, "B_h_GW and Hf_sv_GW at 900 eV": -3.2}}, {"distance_Å": 1.1, "all_electrons_eV": 22.47, "VASP_eV": {"B and Hf at 400 eV": 14.76, "B and Hf_pv at 400 eV": 21.88, "B_h_GW and Hf_sv_GW at 900 eV": 22.11}, "error_in_%": {"B and Hf at 400 eV": -34.3, "B and Hf_pv at 400 eV": -2.6, "B_h_GW and Hf_sv_GW at 900 eV": -1.6}}, {"distance_Å": 1.2, "all_electrons_eV": 13.25, "VASP_eV": {"B and Hf at 400 eV": 9.78, "B and Hf_pv at 400 eV": 13.17, "B_h_GW and Hf_sv_GW at 900 eV": 13.18}, "error_in_%": {"B and Hf at 400 eV": -26.2, "B and Hf_pv at 400 eV": -0.6, "B_h_GW and Hf_sv_GW at 900 eV": -0.5}}, {"distance_Å": 1.3, "all_electrons_eV": 7.392, "VASP_eV": {"B and Hf at 400 eV": 6.031, "B and Hf_pv at 400 eV": 7.437, "B_h_GW and Hf_sv_GW at 900 eV": 7.417}, "error_in_%": {"B and Hf at 400 eV": -18.4, "B and Hf_pv at 400 eV": 0.6, "B_h_GW and Hf_sv_GW at 900 eV": 0.3}}, {"distance_Å": 1.4, "all_electrons_eV": 3.553, "VASP_eV": {"B and Hf at 400 eV": 3.101, "B and Hf_pv at 400 eV": 3.619, "B_h_GW and Hf_sv_GW at 900 eV": 3.588}, "error_in_%": {"B and Hf at 400 eV": -12.7, "B and Hf_pv at 400 eV": 1.9, "B_h_GW and Hf_sv_GW at 900 eV": 1.0}}, {"distance_Å": 1.5, "all_electrons_eV": 1.002, "VASP_eV": {"B and Hf at 400 eV": 0.876, "B and Hf_pv at 400 eV": 1.061, "B_h_GW and Hf_sv_GW at 900 eV": 1.021}}, {"distance_Å": 1.6, "all_electrons_eV": -0.682, "VASP_eV": {"B and Hf at 400 eV": -0.711, "B and Hf_pv at 400 eV": -0.635, "B_h_GW and Hf_sv_GW at 900 eV": -0.676}}, {"distance_Å": 1.8, "all_electrons_eV": -2.438, "VASP_eV": {"B and Hf at 400 eV": -2.42, "B and Hf_pv at 400 eV": -2.411, "B_h_GW and Hf_sv_GW at 900 eV": -2.438}}, {"distance_Å": 2.0, "all_electrons_eV": -3.02, "VASP_eV": {"B and Hf at 400 eV": -2.979, "B and Hf_pv at 400 eV": -3.001, "B_h_GW and Hf_sv_GW at 900 eV": -3.011}}]}, "notes_on_the_results": {"doubts": ["At 1.2, 1.3, 1.6 Å a coupled-cluster amplitude is over 0.25, so one determinant describes the pair poorly, and MP2 and CCSD(T) are less sure there."]}, "run_times": ["a free atom's levels in PySCF, in r²SCAN and then Hartree–Fock, to choose its frozen core, 2 runs (1 atoms): 2 to 20 s each on 16 vCPUs (AMD EPYC).", "all-electron runs of a free atom in PySCF: a search of its configurations in r²SCAN, and then LDA, PBE0, ωB97M-V, Hartree–Fock, MP2 and CCSD(T), 2 runs (1 atoms): 5 to 361 s each on 16 vCPUs (AMD EPYC).", "all-electron runs of the pair at each distance in PySCF: a search of its configurations in r²SCAN, and then LDA, PBE0, ωB97M-V, Hartree–Fock, MP2 and CCSD(T) (2 atoms): 3,155 s on 32 vCPUs (AMD EPYC).", "a search of the pair's configurations, in all-electron Hartree–Fock in PySCF (2 atoms): 2,163 s on 16 vCPUs (AMD EPYC).", "all-electron runs of a free atom in PySCF, from each high-spin filling of its s and d orbitals: r²SCAN, LDA, PBE0, ωB97M-V, Hartree–Fock, MP2 and CCSD(T) (1 atoms): 365 s on 16 vCPUs (Intel Xeon).", "all-electron r²SCAN single points without spin in PySCF, of the pair and its atoms (2 atoms): 113 s on 16 vCPUs (AMD EPYC)."]}